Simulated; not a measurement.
{"formula": "InPSe3S", "space_group": "P1", "property": "lattice thermal conductivity", "of": {"temperature_K": 600}, "method": {"name": "the phonons' Boltzmann equation with three-phonon, four-phonon and isotope scattering, and wave-like tunnelling between branches, on forces from r²SCAN+rVV10", "program": "The DFT code, phono3py 4.13 and FourPhonon 1.3, with our own scripts for the force constants", "known_error": "In our test of r²SCAN near 300 K on 44 crystals that are bonded in three dimensions, it lay typically 13% above single crystals' measured values and 50% above polycrystals', and one in ten was off by a factor of 2."}, "notes": ["Se and S are ordered here on sites with like surroundings, over which a real sample may mix them at random. The conductivity is the ordered model's. Scattering by disorder is left out, so the disordered alloy's may be several times lower, above all where it mixes unlike masses.", "The conductivity is a mean over directions, for the perfect lattice as it is at 0 K, whether or not that survives to this temperature.", "The force constants were fitted to the forces in 296 randomly displaced supercells, with Born charges found by perturbation theory with r²SCAN.", "The strongest bonds set the cubic forces' share, which says little of a loosely held atom.", "The carriers' medians are weighted by the heat that each mode carries, and that of the free path needn't be the product of the other two. These medians follow whichever modes still carry the heat, so more scattering can raise them.", "Branches are counted from the lowest at each wavevector.", "The phonons' mesh has 2,197 wavevectors, and a listed mode's share of the heat is that of all its equivalent wavevectors together. The modes nearest Γ also stand for the longer waves that the mesh misses, so their shares, and those of the lowest frequencies, depend on the mesh. The four-phonon rates are sampled at random, so the lifetime and share of a mode that is scattered mostly that way can be far off.", "Tunnelling between branches is in the conductivity, and is left out of the shares of the heat and of the medians.", "An element's sites are numbered in the order in which the structure lists them.", "Wavevectors q are in the reciprocal axes of the conventional cell.", "The remaining notes are on the crystal's structure and ground state.", "The gap in r²SCAN+rVV10 is typically 20 to 30% too narrow, by our tests."], "values": {"conductivity_W_per_m_K": 1.1, "conductivity_by_axis_W_per_m_K": {"a": 1.0, "b": 0.99, "c": 1.1}, "principal_conductivities_W_per_m_K": [0.94, 1.0, 1.2], "isotopically_pure_conductivity_W_per_m_K": 1.1, "conductivity_in_100_nm_grains_W_per_m_K": 0.84, "conductivity_by_axis_within_one_100_nm_grain_W_per_m_K": {"a": 0.78, "b": 0.77, "c": 0.87}, "frequency_below_which_heat_is_carried_in_100_nm_grains_cm-1": {"50%": 34, "90%": 61}, "percent_of_heat_by_the_lowest_three_branches_in_100_nm_grains": 89, "lattice_thermal_diffusivity_mm2_per_s": 0.71, "isochoric_heat_capacity_MJ_per_m3_K": 1.5, "heat_carriers": {"median_free_path_nm": 20, "median_speed_km_per_s": 1.8, "median_lifetime_ps": 10, "percent_of_heat_capacity_that_carries_half_the_heat": 1.0}, "frequency_below_which_heat_is_carried_cm-1": {"50%": 30, "90%": 55}, "percent_of_heat_by_frequency_cm-1": {"0 to 10": 6, "10 to 20": 24, "20 to 30": 20, "30 to 40": 22, "40 to 50": 16, "50 to 60": 4, "60 to 70": 2, "70 to 80": 0, "80 to 90": 1, "over 90": 5}, "percent_of_heat_by_branch": {"1": 38, "2": 28, "3": 25, "4": 2, "5": 1, "6": 1, "7 to 18": 5}, "modes_that_carry_the_most_heat": [{"branch": 1, "at": "q = (0, 1/13, 0)", "equivalent_wavevectors": 2, "frequency_cm-1": 7, "speed_km_per_s": 1.9, "lifetime_ps": 88, "percent_of_heat": 1.4}, {"branch": 3, "at": "q = (0, 1/13, 0)", "equivalent_wavevectors": 2, "frequency_cm-1": 17, "speed_km_per_s": 3.4, "lifetime_ps": 28, "percent_of_heat": 1.4}, {"branch": 3, "at": "q = (0, 0, 1/13)", "equivalent_wavevectors": 2, "frequency_cm-1": 16, "speed_km_per_s": 3.1, "lifetime_ps": 35, "percent_of_heat": 1.4}, {"branch": 1, "at": "q = (0, 1/13, −1/13)", "equivalent_wavevectors": 2, "frequency_cm-1": 7, "speed_km_per_s": 1.7, "lifetime_ps": 110, "percent_of_heat": 1.3}, {"branch": 3, "at": "q = (1/13, 0, 0)", "equivalent_wavevectors": 2, "frequency_cm-1": 18, "speed_km_per_s": 3.4, "lifetime_ps": 26, "percent_of_heat": 1.2}, {"branch": 3, "at": "q = (1/13, 1/13, −1/13)", "equivalent_wavevectors": 2, "frequency_cm-1": 19, "speed_km_per_s": 3.0, "lifetime_ps": 31, "percent_of_heat": 1.1}, {"branch": 3, "at": "q = (0, 1/13, −1/13)", "equivalent_wavevectors": 2, "frequency_cm-1": 17, "speed_km_per_s": 3.3, "lifetime_ps": 24, "percent_of_heat": 1.1}, {"branch": 3, "at": "q = (1/13, 0, −1/13)", "equivalent_wavevectors": 2, "frequency_cm-1": 19, "speed_km_per_s": 3.6, "lifetime_ps": 18, "percent_of_heat": 1.0}], "heat_capacity_weighted_anharmonic_linewidth_percent_of_frequency": 3.6, "that_linewidth_without_four_phonon_scattering_percent": 2.0, "cubic_forces_at_classical_thermal_displacements_percent_of_harmonic": 25, "four_phonon_percent_of_heat_carrying_phonons_scattering": 22, "tunnelling_percent_of_conductivity": 6}, "structure": {"cell": {"a": 5.828, "b": 5.89, "c": 6.224, "alpha": 118.25, "beta": 117.39, "gamma": 89.58}, "sites": [["In", "1a", 0, 0, 0], ["P", "1a", 0.7572, 0.2538, 0.4947], ["Se", "1a", 0.1302, 0.1786, 0.7487], ["Se", "1a", 0.4392, 0.8795, 0.2517], ["Se", "1a", 0.622, 0.5721, 0.7438], ["S", "1a", 0.8335, 0.3656, 0.2634]], "relaxed_in": "r²SCAN+rVV10", "starting_structure": "a calculated one from the Open Quantum Materials Database"}, "ground_state": {"method": "r²SCAN+rVV10", "program": "dft", "energy_above_hull_meV_per_atom": 23, "magnetic_order": "none"}, "notes_on_the_results": {"notes": ["The direction of the lowest principal value lies 39° from b.", "The conductivity would be 35% higher without four-phonon scattering, and unchanged in the relaxation-time approximation.", "Our own correction for the longest sound waves, which phono3py's mesh samples poorly, gives 10% of the conductivity.", "The grains' walls are taken to scatter every phonon. The conductivity in grains includes 0.07 W/(m K) of tunnelling, which was calculated again with the walls' scattering added to the modes' widths. The values by axis within one grain include tunnelling.", "Tunnelling isn't calculated again for the mean values without four-phonon scattering and with one isotope of each element, but is held at 0.07 W/(m K).", "By the fitted force constants, the lowest optical mode at Γ is 55 cm⁻¹, with 83% of its kinetic energy on Se (38% on Se3 and 37% on Se1) and 14% on In; and the lowest mode of the waves that double the cell, at q = (0, 1/2, 1/2), is 31 cm⁻¹, with 50% of its kinetic energy on Se (21% on Se2 and 21% on Se3) and 35% on In. Under 40 cm⁻¹ the fit can be off by tens of cm⁻¹, and can hide a weak instability. A mode can be low because its atoms are heavy, so these shares needn't show which atom is held most loosely.", "A separate calculation of its harmonic spectrum, by frozen waves, found no imaginary mode at its own wavevectors."]}, "run_times": {"this_property": ["Drawing of randomly displaced supercells: 2 s on 4 vCPUs (AMD EPYC).", "r²SCAN+rVV10 single point, 100 runs: from 7 s (30 atoms, 2×2×2 k-mesh) to 20 s (30 atoms, 3×3×3 k-mesh) on 16 vCPUs (AMD EPYC), summing to 17 min.", "r²SCAN+rVV10 single point, 200 runs: from 6 s (18 atoms, 12 k-points) to 25 s (24 atoms, 12 k-points) on 4 vCPUs (AMD EPYC), summing to 51 min.", "r²SCAN DFPT permittivity and Born charges with their ground state (6 atoms, 5×5×5 k-mesh, further k-points of its own for the field's response): 21 s on 16 vCPUs (AMD EPYC).", "phono3py and FourPhonon, phonon Boltzmann transport with three-phonon scattering and randomly sampled four-phonon processes, after a fit of force constants to given forces (6 atoms, 2,197 three-phonon q-points): 12 min on 16 vCPUs (AMD EPYC).", "Together these used 11 vCPU-hours."]}}